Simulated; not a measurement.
{"formula": "MgSiO3", "space_group": "C2/c", "property": "point defect", "of": {"defect": "interstitial Si"}, "method": {"name": "r²SCAN supercell at one k-point, searched from several starting structures in PBEsol, corrected for its size, and set against HSE06's band edges", "program": "VASP 6.6.1, with our DFT code for the band edges and the permittivity, and pydefect 0.10.1 for the correction", "known_error": "This sort of defect wasn't checked systematically, but donors' levels deeper than 0.1 eV were 0.4 eV from measured ones on average, and anion vacancies' 0.6 eV; formation energies were 0.5 eV off for Schottky and Frenkel pairs, nearly all in halides, and a like calculation of neutral oxygen vacancies was 0.8 eV off."}, "notes": ["Charges from +4 to 0 were calculated, in a supercell of 80 atoms whose images lie 10.1 Å apart. There, at one mean-value k-point, away from Γ, VASP relaxed 19 defect structures with PBEsol, and then, with r²SCAN, the best at each charge that the defect held. A relaxation stops, often at its first step in the second functional, once it is predicted to gain under 4 meV more in the first or 8 meV in the second, and that gain is counted. One that runs out of steps may have up to 50 meV left. The size correction (after Kumagai and Oba) uses a static permittivity of 6.0 to 7.0 by axis.", "The remaining notes are on the crystal's structure and ground state.", "The gap in r²SCAN is typically 20 to 30% too narrow, by our tests."], "caution": "Some of these results are doubtful; see the notes after them.", "structure": {"cell": {"a": 10.064, "b": 8.719, "c": 5.309, "beta": 112.5}, "sites": [["Mg", "4e", 0, 0.0976, 0.25], ["Mg", "4e", 0, 0.7378, 0.25], ["Si", "8f", 0.2081, 0.4097, 0.2039], ["O", "8f", 0.1183, 0.0931, 0.6647], ["O", "8f", 0.1222, 0.2521, 0.1579], ["O", "8f", 0.1513, 0.4709, 0.8827]], "relaxed_in": "r²SCAN", "starting_structure": "a calculated one from the Materials Project"}, "values": {"host_band_gap_eV": 6.58, "stable_charges": [4, 3, 2, 0], "further_charges_may_be_stable": true, "transition_levels": [{"charges": "+4/+3", "above_valence_band_eV": 2.33, "below_conduction_band_eV": 4.25}, {"charges": "+3/+2", "above_valence_band_eV": 2.4, "below_conduction_band_eV": 4.18}, {"charges": "+2/0", "above_valence_band_eV": 4.34, "below_conduction_band_eV": 2.24}], "formation_energy_with_fermi_level_at_valence_band_top_eV": {"+4": -7.15, "+3": -4.82, "+2": -2.42, "+1": 2.13, "0": 6.26}, "formation_energy_with_fermi_level_in_mid_gap_eV": 4.16, "growth_for_these_energies": {"favours_the_defect": "most", "chemical_potentials_from_elements_at_0_K_eV": {"Si": 0.0}, "in_equilibrium_with": ["elemental Si"]}, "opposite_growth": {"chemical_potentials_from_elements_at_0_K_eV": {"Si": -6.86}, "in_equilibrium_with": ["O₂ gas at 1000 K and 1 bar", "solid SiO₂ from the Materials Project"], "adds_to_formation_energy_eV": 6.86}, "unpaired_electrons": {"+4": 0, "+3": 1, "+2": 0, "0": 0}, "capture_of_a_carrier": {"charge_before": 0, "captures": "hole", "zero_phonon_line_eV": 4.13, "relaxation_energy_eV": 1.42, "mean_phonon_energy_meV": 72, "huang_rhys_factor": 19.6, "classical_barrier_to_nonradiative_capture_eV": 1.29, "emission_peak_if_radiative_eV": 2.71, "emission_width_at_300_K_eV": 0.8}}, "ground_state": {"method": "r²SCAN", "program": "our DFT code", "energy_above_hull_meV_per_atom": 7, "magnetic_order": "none"}, "notes_on_the_results": {"notes": ["Aligned by the mean electrostatic potential, HSE06's valence-band top lies 0.87 eV below r²SCAN's, and its conduction-band bottom 0.24 eV above r²SCAN's, whose gap is 5.47 eV with the supercell's settings. Unless it is said below, a deep level stays put while those edges move, so its depth changes by that edge's shift.", "The level (+2/0) takes more than one electron at once (negative U), and there the charge +1 lies 0.21 eV higher.", "At a charge of +2, it has 3 O at 1.75 to 1.84 Å, and one Mg atom has moved 1.8 Å away from it. At a charge of +3, with one unpaired electron and 54% of the atoms' spin on one Si, it has 3 O at 1.68 to 1.74 Å, and one Mg atom has moved 1.9 Å away from it. At a charge of +4, it has 5 O at 1.67 to 1.86 Å, and one Mg atom has moved 1.9 Å away from it. At a charge of 0, it has 2 O at 1.83 Å, and one O atom has moved 1.0 Å away from it.", "At a charge of 0 the defect can capture a hole from the valence-band top, which frees 4.13 eV. The atoms then move, by 3.2 amu^½ Å in mass-weighted distance, and give 1.42 eV to phonons, so the emission peaks at 2.71 eV. Of that relaxation, 0.45 eV is the correction for the cell's size, mostly for the ions' polarisation beyond it. The motion and its forces are only those within the cell. By the forces that set off that motion, the phonons' mean energy is 72 meV, and so the Huang–Rhys factor is 20. That makes the band 0.76 eV wide at half its height in the cold, and 0.80 eV at 300 K. The two states' parabolas cross 1.3 eV up, which is the classical barrier to capture without light. Any error in HSE06's gap passes into these energies. This capture is at the level (+1/0), 4.13 eV above the valence-band top and 2.45 eV below the conduction-band bottom. That isn't among the levels above, since the state at a charge of +1 misses being stable by 0.21 eV where it comes nearest. In that state, with one unpaired electron and 42% of the atoms' spin on one Si, it has 2 O at 1.76 Å, and 3 O atoms have moved 0.6 to 0.8 Å off their sites. Stiff modes rule the phonons' mean energy, so the Huang–Rhys factor is a lower bound. The hole is taken from its band's edge, though by this method it first traps itself in this crystal, by 0.91 eV, which would lower the zero-phonon line by as much. In our tests in GaN, this method's emission peaks were 0.15 to 0.9 eV too low.", "At a charge of +2 at least one starting structure didn't settle, or rearranged the whole cell, and is left out. No run was made at a negative charge, since the search stops where PBEsol shows no level of the defect's own for more electrons, so such a state isn't ruled out.", "O₂ is taken as no richer than at 1000 K and 1 bar, and all else is at 0 K. With the Fermi level less than 1.79 eV above the valence-band top its energy is below zero, so it would form until it had pushed the Fermi level back.", "The size correction reaches 5.4 eV, so the energy at a charge of +4 and +3 is less sure. The charge +3 is stable by only 0.03 eV, which is within this method's error, so it may not be stable at all. Each charge's spin was chosen at a k-point that splits degenerate levels, and in PBEsol unless another came close there, so a higher one may be the true one. Only its likeliest places were calculated, so a lower one may have been missed. Only the nearest neighbours are listed, so longer bonds may be left out. HSE06 often makes so wide a gap too narrow, by a few tenths of an eV or, in the widest, by over 2 eV, so levels may lie further from one edge or both than is given, and one just inside the true gap may be missed. The edges' error also passes into the formation energies of charged states, and of those with a shallow or localised carrier.", "The remaining notes are on the crystal's structure and ground state.", "The crystal lies 7 meV per atom above another structure of this formula, a measured one (COD 1548551) in space group P2_1/c."]}, "run_times": {"this_property": ["Our DFT code, r²SCAN single point (20 atoms, 45 k-points): 10 s on 4 vCPUs (AMD EPYC 7R43).", "Our DFT code, HSE06 single point with band energies (20 atoms, 30 k-points, bands at 1 k-point): 41 s on 16 vCPUs (AMD EPYC).", "Our DFT code, r²SCAN single point with band energies (20 atoms, 100 k-points, bands at 4 k-points): 12 s on 4 vCPUs (AMD EPYC).", "Our DFT code, r²SCAN DFPT Γ-point phonons, permittivity and Born charges with their ground state (20 atoms, 45 k-points, further k-points of its own for the field's response): 2.0 min on 4 vCPUs (Intel Xeon Platinum 8488C).", "pydefect, finite-size charge corrections, 20 runs: 2 to 3 s each on 4 vCPUs (AMD EPYC), summing to 53 s.", "Its runs, timed or not, include those on the perfect crystal, and any on an element, but not those behind its hull of competing phases."]}}